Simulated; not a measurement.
{"formula": "Bi2ZnPdO6", "space_group": "R3", "property": "band gap under pressure", "method": {"name": "r²SCAN, from cells of slightly less and more volume with the shape and atoms relaxed, at 0 K", "program": "dft", "known_error": "In our tests of r²SCAN on nine mostly stiff crystals without moments, the gap's dE/d ln V was on average 1.0 eV from the measured one and its dE/dP 7 meV per GPa, though a soft crystal's error per GPa can be many times that."}, "notes": ["The slopes leave out spin–orbit coupling, which can change them.", "The remaining notes are on the crystal's structure and ground state.", "The gap of an oxide of Zn, Cd, In or tetravalent Sn in r²SCAN is often half the real one."], "values": {"gap_slope_with_pressure_meV_per_GPa": 12.7, "gap_slope_with_log_volume_eV": -1.4, "least_direct_gap_slope_with_log_volume_eV": -2.01, "hydrostatic_bulk_modulus_GPa": 110}, "structure": {"cell": {"a": 5.636, "c": 13.799}, "sites": [["Bi", "3a", 0, 0, 0], ["Bi", "3a", 0, 0, 0.4944], ["Zn", "3a", 0, 0, 0.226], ["Pd", "3a", 0, 0, 0.7133], ["O", "9b", 0.0989, 0.3493, 0.7865], ["O", "9b", 0.103, 0.7406, 0.2877]], "relaxed_in": "r²SCAN", "starting_structure": "a calculated one from the Alexandria database"}, "ground_state": {"method": "r²SCAN", "program": "dft", "energy_above_hull_meV_per_atom": 40, "band_gap_eV": 0.92, "band_gap_with_spin_orbit_eV": 0.9, "magnetic_order": "none"}, "notes_on_the_results": {"notes": ["With 2% less and more volume (steps of 0.02 in ln V), and the shape and atoms relaxed, the pressure changes by +2.34 and −2.06 GPa, which is a bulk modulus of 110 GPa. Each 1% of volume changes a by 0.20% and c by 0.59%.", "The r²SCAN gap changes by +30 meV when squeezed and by −26 meV when stretched, so dE/d ln V is −1.40 eV and dE/dP is 12.7 meV per GPa.", "The least direct gap changes by +42 meV when squeezed and by −38 meV when stretched, so its dE/d ln V is −2.01 eV and its dE/dP is 18.3 meV per GPa."]}, "run_times": {"this_property": ["r²SCAN relaxation in a fixed cell, 5 runs (10 atoms, 7×7×7 k-mesh): from 11 s (3 steps) to 17 s (6 steps) on 16 vCPUs (AMD EPYC), summing to 68 s.", "r²SCAN single point with band energies, 3 runs (10 atoms, 4×4×4 k-mesh): from 10 s (bands at 45 k-points) to 11 s (bands at 48 k-points) on 4 vCPUs (AMD EPYC), summing to 31 s.", "Together these used 20 vCPU-minutes."]}}